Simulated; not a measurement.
{"formula": "K3DyOs2O9", "space_group": "P-3m1", "property": "orbital make-up of the electronic states", "method": {"name": "r²SCAN, with Löwdin's projections of the states", "program": "our DFT code", "known_error": "In our tests on 61 crystals, our DFT code and VASP agreed within 0.05 eV on a centre and 1 point on a share nine times in ten, but another choice of orbitals often changes a share by 10 to 60% of itself, and typically moves a centre by 0.1 eV, or by 0.3 for an early metal's d and 0.7 for a metal's p."}, "notes": ["Our DFT code projects the states on free atoms' orbitals, made orthogonal by Löwdin's method, and our own script averages over energy, so counts and shares are approximate.", "A shell's centre is the mean energy of the middle 80% of its filled states, over all its element's atoms, and its marks are the means around their 10% and 90% points. Its count includes its share of the bonds, so a formally empty shell has one too.", "What a shell has below the lowest energy that is counted, as in the 2s bands of N, O and F, is left out, so its count can be short.", "Energies are from the Fermi level, and states are counted down to −12 eV, or −17 for K 3p. A shell may have gaps between its marks, so its centre is a mean and needn't be a level. Weight in a distant band can pull a mark far out, and the centre too.", "Densities of states are of both spins, and are converged to about 5%, except beside narrow peaks and in dips. Those at the Fermi level are averaged over about 0.1 eV, so beside a steep edge they take in its tail.", "The empty d shell of K isn't projected on, though those of Ca, Sr and Ba are. So the other atoms' figures take in part of that weight, and can read up to about a fifth higher than they would beside one of those three.", "The rest of the states lies in shells that aren't named, such as most elements' outer s, or in no orbital, as between the atoms. Most metals' empty p shells aren't projected on, so their neighbours' counts and shares take in part of that weight.", "The d shell of Dy is wide enough to take in part of the neighbours' states, so its weight in the filled states and at the Fermi level can be too high.", "These states are calculated without spin–orbit coupling, which would split Os 5d.", "The remaining notes are on the crystal's structure and ground state.", "Dy is calculated as trivalent, with its 4f electrons held in the core, so their moment and levels are left out. Its PAW file is pslibrary's, regenerated with an added f projector that was set by agreement with VASP.", "Without a U, r²SCAN can turn an insulating oxide or halide with moments into a metal.", "The ground state's values with spin–orbit coupling are our DFT code's without it, plus the changes that VASP finds in r²SCAN, since our DFT code can't add it with our PAW files that hold 4f electrons in the core.", "r²SCAN can give a metal moments that are too large, or that the real one lacks, and can choose the wrong order."], "caution": "The crystal's structure or ground state is in some doubt; see the notes after the results.", "values": {"filled_shells": {"K 3p": {"electrons_per_atom": 5.9, "centre_eV": -12.9, "lower_mark_eV": -13.1, "upper_mark_eV": -12.7}, "Dy 5d": {"electrons_per_atom": 1.3, "centre_eV": -3.95, "lower_mark_eV": -6.8, "upper_mark_eV": -1.2}, "Os 5d": {"electrons_per_atom": 5.1, "centre_eV": -5.5, "lower_mark_eV": -8.0, "upper_mark_eV": -0.5}, "O 2p": {"electrons_per_atom": 4.9, "centre_eV": -3.92, "lower_mark_eV": -7.1, "upper_mark_eV": -1.9}}, "states_at_the_fermi_level_per_eV_per_atom": 0.27, "mean_states_per_eV_per_atom_in_ranges_from_the_fermi_level": {"−1.5 to 0 eV": 0.18, "−0.3 to 0 eV": 0.26, "0 to 0.3 eV": 0.31, "0 to 1.5 eV": 0.36}, "shares_at_the_fermi_level_percent": {"Os 5d": 49, "O 2p": 47, "Dy 5d": 1, "the rest": 3}, "states_at_the_fermi_level_per_eV_per_atom_of_its_element": {"Dy 5d": 0.053, "Os 5d": 0.97, "O 2p": 0.21}}, "structure": {"cell": {"a": 5.669, "c": 7.033}, "sites": [["K", "1a", 0, 0, 0], ["K", "2d", "1/3", "2/3", 0.3355], ["Dy", "1b", 0, 0, 0.5], ["Os", "2d", "1/3", "2/3", 0.8467], ["O", "3e", 0.5, 0, 0], ["O", "6i", 0.1789, 0.8211, 0.6918]], "relaxed_in": "r²SCAN", "starting_structure": "a calculated one from the Alexandria database"}, "ground_state": {"method": "r²SCAN", "program": "our DFT code", "energy_above_hull_meV_per_atom": 0, "magnetic_order_without_4f_moments": "antiferromagnetic", "kind_of_order_is_decided_in_this_method": false}, "notes_on_the_results": {"notes": ["Within 1.5 eV of the Fermi level the density of states, per eV and atom and averaged over about 0.1 eV, is highest (1.04) at +0.85 eV. It stays above half of that from +0.58 to +0.97 eV. Within 1.5 eV of the Fermi level it is lowest (0.000) at the upper end of that range.", "The remaining notes are on the crystal's structure and ground state.", "The magnetic order is undecided, since the lowest states are too close to rank with confidence."]}, "run_times": {"this_property": ["Our DFT code, r²SCAN single point with density of states, 3 runs (30 atoms, 980-point k-mesh for the density of states, spin-polarised): from 48 s (147 k-points) to 66 s (484 k-points) on 16 vCPUs (AMD EPYC), summing to 2.7 min."]}}